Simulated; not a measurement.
{"formula": "Mg3BiN", "space_group": "Pm-3m", "property": "Seebeck coefficient against doping and temperature", "of": {"carriers": "electrons"}, "method": {"name": "Boltzmann equation at a constant relaxation time, on r²SCAN's bands with spin–orbit coupling", "program": "The DFT code and BoltzTraP2 26.3.1", "known_error": "In our tests on 18 doped crystals with gaps under 1 eV in r²SCAN, it missed 76 measured coefficients by 24 μV/K in the median, and nine in ten by under 100."}, "notes": ["BoltzTraP2 interpolated the bands from 109 k-points that symmetry leaves distinct, and misses further points near the edges by about 1 meV.", "Each mass is that of one parabolic band with as many electrons and the same conductivity or Seebeck coefficient. Those are of the electrons alone, and count the undoped crystal's own among them.", "While one sign of carrier conducts, the coefficient depends on how the relaxation time changes with energy, and not on its length. The second set of values has scattering in proportion to the density of states, which in doped crystals missed measurements by more, nearly always falling short, and sometimes had the wrong sign.", "Doping only moves the Fermi level in the static crystal's bands, which is crude at 10²¹ per cm³. Phonon drag and polarons are left out, and whether the crystal can be so doped or so heated isn't calculated.", "The remaining notes are on the crystal's structure and ground state.", "Without spin–orbit coupling, the gap in r²SCAN of a compound of Pb, Bi or Po can be far wider than the real one, as it is in PbTe and Bi₂Te₃.", "With spin–orbit coupling a gap in r²SCAN is usually too narrow, so it needn't be nearer the real one than the gap without."], "caution": "Some of these results are doubtful; see the notes after them.", "structure": {"cell": {"a": 4.396}, "sites": [["Mg", "3c", 0, 0.5, 0.5], ["Bi", "1a", 0, 0, 0], ["N", "1b", 0.5, 0.5, 0.5]], "relaxed_in": "r²SCAN", "starting_structure": "a calculated one from the Open Quantum Materials Database"}, "values": {"net_doping_per_cm3": [1e+18, 1e+19, 1e+20, 1e+21], "seebeck_coefficient_microvolt_per_K": {"300 K": [-397, -208, -68, -29], "600 K": [-493, -299, -133, -57], "900 K": [-396, -363, -189, -83]}, "seebeck_coefficient_with_scattering_by_density_of_states_microvolt_per_K": {"300 K": [-346, -162, -37, -11], "600 K": [-434, -241, -74, -22], "900 K": [-333, -288, -111, -31]}, "conductivity_over_relaxation_time_1e18_per_ohm_m_s": {"300 K": [0.12, 1.2, 11, 87], "600 K": [0.12, 1.1, 11, 86], "900 K": [0.15, 1.1, 10, 85]}, "undoped_seebeck_coefficient_microvolt_per_K": {"600 K": -68, "900 K": -87}, "undoped_seebeck_coefficient_with_scattering_by_density_of_states_microvolt_per_K": {"600 K": -45, "900 K": -62}, "undoped_conductivity_over_relaxation_time_1e18_per_ohm_m_s": {"600 K": 0.0056, "900 K": 0.099}, "undoped_carriers_of_each_sign_per_cm3": {"600 K": 2.6e+16, "900 K": 5.2e+17}, "fermi_level_above_the_conduction_band_bottom_eV": {"300 K": [-0.05, 0.01, 0.15, 0.5], "600 K": [-0.17, -0.04, 0.13, 0.49], "900 K": [-0.29, -0.12, 0.1, 0.48]}, "conductivity_mass_in_electron_masses": {"300 K": [0.23, 0.23, 0.25, 0.33], "600 K": [0.25, 0.25, 0.26, 0.33], "900 K": [0.26, 0.26, 0.28, 0.33]}, "seebeck_mass_in_electron_masses": {"300 K": [0.47, 0.48, 0.5, 0.97], "600 K": [0.5, 0.51, 0.56, 0.97], "900 K": [0.57, 0.57, 0.63, 0.97]}, "highest_power_factor_over_relaxation_time_1e10_W_per_m_K2_s": {"300 K": 7.6, "600 K": 28, "900 K": 59}, "doping_at_that_power_factor_per_cm3": {"300 K": 7e+20, "600 K": 9e+20, "900 K": 1e+21}, "seebeck_coefficient_at_that_power_factor_microvolt_per_K": {"300 K": -35, "600 K": -60, "900 K": -83}, "with_a_coefficient_of_at_least_100_microvolt_per_K": {"highest_power_factor_over_relaxation_time_1e10_W_per_m_K2_s": {"300 K": 6.0, "600 K": 21, "900 K": 56}, "doping_at_that_power_factor_per_cm3": {"300 K": 3e+19, "600 K": 2e+20, "900 K": 6e+20}, "seebeck_coefficient_at_that_power_factor_microvolt_per_K": {"300 K": -134, "600 K": -101, "900 K": -100}}, "gap_of_these_bands_eV": 0.71}, "ground_state": {"method": "r²SCAN", "program": "dft", "energy_above_hull_meV_per_atom": 0, "magnetic_order": "none"}, "notes_on_the_results": {"notes": ["The undoped crystal's own electrons and holes change the coefficient by 10 μV/K or more up to 10¹⁸ per cm³ at 900 K, and the second set's often at heavier doping and lower temperature too. Those values hang on the gap, and on giving electrons and holes the same relaxation time. r²SCAN usually makes a gap too narrow. HSE06 gives these bands a gap of 0.80 eV.", "The bands have a gap of 0.71 eV, against a gap of 1.12 eV without spin–orbit coupling.", "Within 0.3 eV of their bottom, the conduction bands have minima at M (3 valleys) and at Γ (one valley, shared by 2 bands, 0.26 eV higher). Valleys with a barrier of under 15 meV between them count as one.", "The undoped values hang on the gap, and the coefficient above all on the assumption that electrons and holes have the same relaxation time. At 600 K they hold only for a perfect crystal, since a real one's defects can outnumber so few carriers. At 300 K the gap is too wide for the sums to give them.", "The highest power factor is sought among the dopings of 10¹⁷ to 10²¹ per cm³ that give the coefficient the carriers' own sign, and leave the Fermi level within 0.5 eV of the gap. At 900 K it is still rising at one of those limits. At 300, 600 and 900 K its coefficient is under 100 μV/K in size, so the carriers' own conduction of heat would leave a poor thermoelectric."]}, "run_times": {"this_property": ["r²SCAN+SOC single point with band energies, 4 runs (5 atoms, 108 k-points): from 6 s (bands at 28 k-points) to 9 s (bands at 32 k-points) on 4 vCPUs (AMD EPYC), summing to 29 s.", "BoltzTraP2, band interpolation and Boltzmann transport (5 atoms, 5 bands, 109 irreducible k-points): 12 s on 4 vCPUs (Intel Xeon).", "BoltzTraP2, band interpolation and search for valleys (5 atoms, 5 bands, 109 irreducible k-points): 12 s on 4 vCPUs (Intel Xeon).", "Together these used 3.5 vCPU-minutes."]}}